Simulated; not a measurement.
{"series": "Ions by the loss of CO from M(CO)(PH3), in the gas", "what_changes": "the central atom, M", "about": "These values are gathered from the members' own records, and the series may have further members that aren't given here. A pair of members is compared in the methods that have both. The methods disagree on it if two put it in opposite orders, each by more than any stated margin, and it's otherwise too close to tell if one is within that margin. Signs are counted likewise. A percentage is null where the mean size is within the margin. Agreement between methods doesn't show that they're right.", "quantities": [{"quantity": "the threshold at 0 K of dissociative ionisation, in eV", "methods_and_checks": ["A threshold is the least energy that an electron has to bring for the parts at rest, with no barrier or resonance calculated, and a negative one means that the step gives out energy. Single points in PySCF, in a triple-zeta basis with diffuse functions (quadruple zeta for CCSD(T)), on ωB97X-D3(BJ) structures, with a shared spin–orbit shift and, unless the value is vertical, zero-point energy. A member may never have been made. Each ion has the lowest form that any start reached. Other isomers weren't searched for, and may lie lower. The check that follows covers only the members that are marked as within it. On 16 measured thresholds of dissociative ionisation (of halomethanes, three hydrides and three carbonyls), ωB97M-V is off by a mean of 0.25 eV (2.1%), which passes the limit of 3% that was set beforehand, as do its trends."], "agreement": {"margin": 0.05, "all methods": {"on_each_pair's_order": {"agree": 13, "disagree": 2}}, "PBE0-D3(BJ) against ωB97M-V": {"on_each_pair's_order": {"agree": 15, "disagree": 0}, "mean_difference": 0.38, "mean_absolute_difference_as_percent_of_the_mean_size": 4.7}, "r²SCAN-D4 against ωB97M-V": {"on_each_pair's_order": {"agree": 13, "disagree": 2}, "mean_difference": 0.752, "mean_absolute_difference_as_percent_of_the_mean_size": 9.4}, "B2GP-PLYP-D3(BJ) against ωB97M-V": {"on_each_pair's_order": {"agree": 13, "disagree": 2}, "mean_difference": 0.695, "mean_absolute_difference_as_percent_of_the_mean_size": 8.7}, "CCSD(T) against ωB97M-V": {"on_each_pair's_order": {"agree": 13, "disagree": 2}, "mean_difference": 0.353, "mean_absolute_difference_as_percent_of_the_mean_size": 4.4}}}, {"quantity": "the threshold at 0 K of dissociative attachment, with the electron on what remains, in eV"}]}